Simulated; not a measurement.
{"formula": "Fr4RuO4", "space_group": "I4/m", "property": "band gap", "method": {"name": "HSE06, without phonons or spin–orbit coupling", "program": "dft", "known_error": "In our one test on a magnet of a 4d or 5d metal HSE06's gap was about 2 eV wider than the measured one, and in 44 magnetic insulators of 3d metals it missed by 0.7 eV on average."}, "notes": ["Whether the gap is direct is judged in the zone of the magnetic cell, which is twice as large as the crystal's primitive cell and folds its bands.", "Spin–orbit coupling, which is left out, may change this gap.", "The remaining notes are on the crystal's structure and ground state.", "Nearly all the compounds of Fr from which the hull is built are copies of like elements' compounds, so a missing competing phase is likelier than usual.", "The magnetic orders were compared without spin–orbit coupling, which is strong on Ru, and can change which is lowest.", "r²SCAN+rVV10 can choose the wrong magnetic order, or give one to a crystal that really has none."], "values": {"band_gap_eV": 2.08, "gap_type": "indirect, but nearly direct", "least_direct_gap_eV": 2.1, "band_gap_with_spin_orbit_eV": null}, "structure": {"cell": {"a": 8.742, "c": 5.991}, "sites": [["Fr", "8h", 0.2017, 0.3927, 0], ["Ru", "2a", 0, 0, 0], ["O", "8h", 0.0667, 0.7934, 0]], "relaxed_in": "r²SCAN+rVV10", "starting_structure": "a guess, made by putting other elements into another crystal's structure, with its cell estimated from like compounds, by learned potentials and a fit to DFT's volumes"}, "ground_state": {"method": "r²SCAN+rVV10", "program": "dft", "energy_above_hull_meV_per_atom": 0, "band_gap_eV": 0.79, "band_gap_with_spin_orbit_eV": 0.76, "magnetic_order": "antiferromagnetic"}, "notes_on_the_results": {"notes": ["HSE06 with spin–orbit coupling isn't set up here for magnets. The change that the coupling makes in r²SCAN+rVV10 would leave a gap of 2.05 eV, but what it does to this partly filled shell there needn't hold in HSE06."]}, "run_times": {"this_property": ["HSE06 single point with band energies (18 atoms, 12 k-points, bands at 3 k-points, spin-polarised): 30 s on 32 vCPUs (Intel Xeon)."]}}